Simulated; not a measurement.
{"formula": "Ag2HgCl6", "space_group": "P2_1/c", "property": "Bader charges", "method": {"name": "r²SCAN+rVV10, with Bader's analysis of the density", "program": "our DFT code", "known_error": "In our tests on over 100 crystals, our DFT code's and VASP's mean charges of an element differed by 0.01 e in the median, and by about 0.3 e at most, in perchlorates, where our DFT code's match a calculation with all the electrons."}, "notes": ["A Bader charge is not an oxidation state: in a salt it's usually smaller, and in an alloy it also counts how the atoms share the space.", "Our own script averages the atoms' charges, and gives any maximum of the density on a bond between two like atoms of a non-metal or metalloid to those atoms.", "The values leave out spin–orbit coupling.", "The remaining notes are on the crystal's structure and ground state.", "r²SCAN+rVV10 can choose the wrong magnetic order, or give one to a crystal that really has none."], "caution": "The crystal's structure or ground state is in some doubt; see the notes after the results.", "structure": {"cell": {"a": 6.49, "b": 5.874, "c": 12.686, "beta": 114.82}, "sites": [["Ag", "4e", 0.3314, -0.008, 0.8271], ["Hg", "2a", 0, 0, 0], ["Cl", "4e", 0.04, 0.2449, 0.8392], ["Cl", "4e", 0.315, 0.7449, 0.4845], ["Cl", "4e", 0.3762, 0.2612, 0.1821]], "relaxed_in": "r²SCAN+rVV10", "starting_structure": "a calculated one from the Alexandria database"}, "values": {"mean_charges_e": {"Ag": 0.85, "Hg": 0.94, "Cl": -0.44}, "mean_basin_volumes_Å3": {"Ag": 16.6, "Hg": 20.5, "Cl": 27.6}}, "ground_state": {"method": "r²SCAN+rVV10", "program": "our DFT code", "energy_above_hull_meV_per_atom": 25, "magnetic_order": "antiferromagnetic"}, "notes_on_the_results": {"notes": ["The remaining notes are on the crystal's structure and ground state.", "The crystal's strongest bonds, judged by their lengths, formed layers before its relaxation, and now form a three-dimensional network.", "The ground state's band edges weren't searched for again with spin–orbit coupling, so its gap with that may be too wide.", "In r²SCAN+rVV10, a gap as narrow as this crystal's is often half the real one, or less."]}, "run_times": {"this_property": ["Our DFT code, r²SCAN+rVV10 single point with Bader charges (36 atoms, 112 k-points, spin-polarised): 81 s on 16 vCPUs (AMD EPYC)."]}}